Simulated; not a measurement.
{"formula": "Pt7Ga2Sn", "space_group": "I4/mmm", "property": "relaxed structure and formation energy", "method": {"name": "r²SCAN", "program": "our DFT code", "known_error": "On alloys and other crystals with few anions or none in our tests, it missed measured formation enthalpies by 0.05 eV per atom and volumes by 1.5% on average."}, "notes": ["A learned potential took the relaxation's first steps, and DFT finished it. No distortion of lower symmetry was looked for, except any that an order of spins or orbitals brings, so the crystal may be unstable against one.", "The values with spin–orbit coupling rest on a further run, with no atom moved. All the others leave it out. In our tests on six compounds, our DFT code and VASP differed by 0.01 eV per atom on average in the coupling's effect on the formation energy.", "The hull is built from a list of measured and predicted phases of these elements, in the same method. Most of those were relaxed by a learned potential and then loosely by DFT, which in a few left the potential's cell as it was.", "In our tests the cohesive energies of 22 transition metals missed by 0.4 eV per atom on average, and a compound carries its elements' errors in proportion.", "The states at the Fermi level are averaged over about 0.1 eV.", "A label such as Pt1 counts that element's sites, in the structure's order.", "The formation energy is relative to fcc Pt, α-Ga and grey Sn.", "Our list of phases has no other structure of this formula, so none was compared.", "r²SCAN puts grey tin, the reference for Sn, about 0.1 eV per atom too far below white tin, the metal (against the real difference in Mehl et al., arXiv:2010.07168). So a metal's formation energy can be about 0.1 eV too high for each Sn atom, as our fit to measured intermetallics also finds, with a wide scatter. That changes its energy above the hull only where elemental Sn is a competing phase."], "values": {"formation_energy_eV_per_atom": -0.463, "energy_above_hull_meV_per_atom": 42, "cohesive_energy_eV_per_atom": 5.33, "band_gap_eV": 0.0, "states_at_fermi_level_per_eV_per_atom": 0.27, "unenhanced_sommerfeld_coefficient_mJ_per_K2_per_mol_of_atoms": 0.63, "density_g_per_cm3": 16.47, "volume_Å3_per_atom": 16.37, "magnetic_order": "none", "formation_energy_with_spin_orbit_eV_per_atom": -0.418, "band_gap_with_spin_orbit_eV": 0.0, "states_at_fermi_level_with_spin_orbit_per_eV_per_atom": 0.27, "dimensions_of_bonding": 3, "is_polar": false, "nearest_neighbours_Å": {"Pt–Ga": 2.51, "Pt–Pt": 2.83, "Pt–Sn": 2.83}, "neighbours": {"Pt1": "8 Pt at 2.83 Å and 4 Sn at 2.87 Å [cuboctahedron]", "Pt2": "4 Ga at 2.51 Å and 6 Pt (4 at 2.87 and 2 at 2.98 Å)", "Pt3": "2 Ga at 2.53 Å (107° apart), 7 Pt (2 at 2.83, 4 at 2.87 and 1 at 2.98 Å) and 2 Sn at 2.83 Å", "Ga": "8 Pt (4 at 2.51 and 4 at 2.53 Å) [cube]", "Sn": "12 Pt (8 at 2.83 and 4 at 2.87 Å) [cuboctahedron]"}, "lowest_mixture_of_other_formulas": [{"formula": "Pt3Ga", "space_group": "P4/mbm", "share_of_atoms": 0.8, "formation_energy_eV_per_atom": -0.48, "structure_is_from": "the Materials Project"}, {"formula": "PtSn", "space_group": "P6_3/mmc", "share_of_atoms": 0.2, "formation_energy_eV_per_atom": -0.607, "structure_is_from": "the Materials Project"}], "energy_above_that_mixture_meV_per_atom": 42}, "structure": {"cell": {"a": 4.062, "c": 19.841}, "sites": [["Pt", "2a", 0, 0, 0], ["Pt", "4d", 0, 0.5, 0.25], ["Pt", "8g", 0, 0.5, 0.0996], ["Ga", "4e", 0, 0, 0.1757], ["Sn", "2b", 0, 0, 0.5]], "relaxed_in": "r²SCAN", "before_relaxation": {"source": "a calculated one from the Alexandria database", "space_group": "I4/mmm", "cell": {"a": 4.096, "c": 20.063}, "sites": [["Pt", "2a", 0, 0, 0], ["Pt", "4d", 0, 0.5, 0.25], ["Pt", "8g", 0, 0.5, 0.0995], ["Ga", "4e", 0, 0, 0.1755], ["Sn", "2b", 0, 0, 0.5]]}}, "notes_on_the_results": {"notes": ["No lower state came from starting with parallel spins.", "Its electrons could fill whole bands, but these overlap the next by at least 1.41 eV."]}, "run_times": {"relaxation_and_ground_state": ["The learned potential PET-MAD, first guess at the structure, which DFT may not use (10 atoms): 16 s on 4 vCPUs (AMD EPYC).", "Our DFT code, r²SCAN single point, 5 runs (10 atoms): from 10 s (243 k-points, light settings) to 54 s (243 k-points, spin-polarised, light settings) on 4 vCPUs, summing to 2.2 min.", "Our DFT code, r²SCAN relaxation (10 atoms, 243 k-points, 6 steps): 73 s on 4 vCPUs (Intel Xeon).", "Our DFT code, r²SCAN single point with band energies (10 atoms, 256 k-points, bands at 157 k-points): 15 s on 16 vCPUs (Intel Xeon).", "Our DFT code, r²SCAN single point with density of states (10 atoms, 147 k-points, 1,176-point k-mesh for the density of states): 11 s on 4 vCPUs (AMD EPYC).", "Our DFT code, r²SCAN+SOC single point with density of states (10 atoms, 147 k-points, 1,176-point k-mesh for the density of states): 1.7 min on 16 vCPUs (AMD EPYC).", "Together these used 47 vCPU-minutes."]}}